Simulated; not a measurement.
{"formula": "La3TaO7", "space_group": "Cmmm", "property": "Bader charges", "method": {"name": "r²SCAN, with Bader's analysis of the density", "program": "our DFT code", "known_error": "In our tests on over 100 crystals, our DFT code's and VASP's mean charges of an element differed by 0.01 e in the median, and by about 0.3 e at most, in perchlorates, where our DFT code's match a calculation with all the electrons."}, "notes": ["Sites are numbered by element in the order of the structure's list, and are given only where an element's atoms differ by 0.05 e or more.", "A Bader charge is not an oxidation state: in a salt it's usually smaller, and in an alloy it also counts how the atoms share the space.", "Our own script averages the atoms' charges, and gives any maximum of the density on a bond between two like atoms of a non-metal or metalloid to those atoms.", "The values leave out spin–orbit coupling.", "The remaining notes are on the crystal's structure and ground state.", "In a wide-gap oxide of Ti, V, Nb, Ta, Mo or W, the gap in r²SCAN is typically 0 to 15% below the measured edge of absorption, by our tests.", "With spin–orbit coupling a gap in r²SCAN is usually too narrow, so it needn't be nearer the real one than the gap without."], "values": {"mean_charges_e": {"La": 2.16, "Ta": 3.04, "O": -1.36}, "charges_of_unlike_sites_e": {"O1": -1.33, "O2": -1.38, "O3": -1.36}, "mean_basin_volumes_Å3": {"La": 18.8, "Ta": 9.0, "O": 14.8}}, "structure": {"cell": {"a": 7.689, "b": 11.12, "c": 3.957}, "sites": [["La", "2a", 0, 0, 0], ["La", "4f", 0.25, 0.25, 0.5], ["Ta", "2b", 0.5, 0, 0], ["O", "2c", 0.5, 0, 0.5], ["O", "4j", 0, 0.1301, 0.5], ["O", "8p", 0.1905, 0.377, 0]], "relaxed_in": "r²SCAN", "starting_structure": "a calculated one from the Alexandria database"}, "ground_state": {"method": "r²SCAN", "program": "our DFT code", "energy_above_hull_meV_per_atom": 25, "magnetic_order": "none"}, "notes_on_the_results": {"notes": ["The remaining notes are on the crystal's structure and ground state.", "The crystal lies 25 meV per atom above another structure of this formula, one from the Materials Project in space group Cmcm."]}, "run_times": {"this_property": ["Our DFT code, r²SCAN single point with Bader charges (11 atoms, 240 k-points): 20 s on 4 vCPUs (AMD EPYC)."]}}